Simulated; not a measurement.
{"formula": "CsCl", "space_group": "Pm-3m", "property": "the gap in a hybrid whose share of exact exchange follows the crystal's screening", "method": {"name": "a dielectric-dependent hybrid, starting from the crystal as relaxed in r²SCAN+rVV10", "program": "dft", "run_in": "DD-r²SCANH with spin–orbit coupling", "in_general": "DD-r²SCANH is r²SCAN with a share 1/ε∞ of exact exchange at every range. Elements beyond Ni bring spin–orbit coupling, except beside some lanthanides. Zero-point motion, narrowing wide gaps by up to 1 eV, is omitted. Allowing for both, over 39 solids (Riemelmoser et al., 2026, Nat. Commun. 17, 8323) its mean error was 0.1 eV for gaps under 4.5 eV and 0.4 above. HSE06 rivals it only below 2 eV. The DFT code gives the permittivity and the levels, and our own scripts find the band edges among them.", "caveats": ["This hybrid has no fitted number, but its authors chose r²SCAN as its base by agreement with measured band gaps, and this crystal may have been among those compared."]}, "notes": ["That share is the inverse of the electronic permittivity, which by perturbation theory in r²SCAN is 2.77."], "structure": {"cell": {"a": 4.085}, "sites": [["Cs", "1a", 0, 0, 0], ["Cl", "1b", 0.5, 0.5, 0.5]], "relaxed_in": "r²SCAN+rVV10", "starting_structure": "a measured one from the Crystallography Open Database"}, "values": {"band_gap_by_DD-r²SCANH_in_eV": 8.42, "excess_of_the_least_direct_gap_over_the_band_gap_by_DD-r²SCANH_in_eV": 0, "electronic_permittivity_by_r²SCAN": 2.77}, "notes_on_the_results": {"notes": ["The DFT code calculated the crystal as relaxed in r²SCAN+rVV10, with no atom moved, in the dielectric-dependent hybrid DD-r²SCANH, which here is r²SCAN with 36.1% exact exchange at every range.", "Band gap in DD-r²SCANH, with spin–orbit coupling: 8.42 eV, direct, at Γ. Without the coupling the band gap is 8.50 eV."]}, "run_times": {"this_calculation": ["r²SCAN DFPT permittivity and Born charges with their ground state (2 atoms, 128 k-points, 128-point k-mesh for the field's response in a reduced basis): 45 s on 4 vCPUs (Intel Xeon).", "r²SCAN-based global hybrid single point with band energies (2 atoms, 5×5×5 k-mesh, bands at 4 k-points): 11 s on 16 vCPUs (AMD EPYC).", "r²SCAN+SOC single point with band energies (2 atoms, 5×5×5 k-mesh, with a search for the band edges over many further k-points): 6 s on 4 vCPUs (Intel Xeon).", "r²SCAN-based global hybrid+SOC single point (2 atoms, 5×5×5 k-mesh): 32 s on 16 vCPUs (Intel Xeon).", "Together these used 15 vCPU-minutes."]}}